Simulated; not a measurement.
{"formula": "K2Ni2Mo3O12", "space_group": "P2_1/c", "property": "effective masses", "method": {"name": "r²SCAN+U without spin–orbit coupling or phonons, as the bare bands' conductivity masses, averaged over each edge's carriers at 300 K", "program": "The DFT code and BoltzTraP2 26.3.1"}, "notes": ["A carrier's mass is the harmonic mean over directions.", "The distance to the next band is the least at one k-point, among the states within 0.1 eV of the edge.", "A density-of-states mass is that of one band with both spins which would hold as many carriers.", "The moments are held in their order, which a real crystal may have lost at 300 K. Another order, even of nearly the same energy, can halve or double a heavy mass.", "Values are capped at 50 mₑ. A heavier mass is only rough, and the interpolation's noise can make it far too light.", "These masses can depend strongly on the U, and with the same U two codes differed by a quarter in one of our tests. Real carriers in such a crystal may hop as small polarons, which are left out.", "Coordinates of k are in the reciprocal axes of the conventional cell.", "The remaining notes are on the crystal's structure and ground state.", "In our tests on oxides of divalent Mn or Ni, the gap in r²SCAN with a U was mostly too narrow, by up to 1.8 eV.", "r²SCAN+U can choose the wrong magnetic order, or give one to a crystal that really has none."], "caution": "Some of these results are doubtful; see the notes after them.", "values": {"electron_mass_mₑ": 7.6, "electron_masses_by_direction_mₑ": {"along a": 2.6, "along b": "over 50", "normal to the ab plane": "over 50"}, "electron_density_of_states_mass_mₑ": 5.3, "effective_density_of_conduction_states_at_300_K_per_cm3": 3.1e+20, "conduction_bottom_at": "Γ", "distance_to_the_next_conduction_band_of_its_spin_eV": 0.0, "distance_to_the_conduction_bottom_of_the_other_spin_eV": 0.1, "hole_mass_mₑ": "over 50", "hole_masses_by_direction_mₑ": {"at 14° from c": "over 50", "along b": "over 50", "at 14° from the normal to the bc plane": "over 50"}, "hole_density_of_states_mass_mₑ": 11, "effective_density_of_valence_states_at_300_K_per_cm3": 9.4e+20, "valence_top_at": "zone-boundary point k = (0.5, 0, 0)", "distance_to_the_next_valence_band_of_its_spin_eV": 0.0, "distance_to_the_valence_top_of_the_other_spin_eV": 0.13}, "structure": {"cell": {"a": 6.965, "b": 8.956, "c": 19.73, "beta": 107.75}, "sites": [["K", "4e", 0.0062, 0.0154, 0.2739], ["K", "4e", 0.3083, 0.5456, 0.0936], ["Ni", "4e", 0.2221, 0.1525, 0.1353], ["Ni", "4e", 0.4202, 0.5742, 0.5579], ["Mo", "4e", 0.0869, 0.1624, 0.9595], ["Mo", "4e", 0.3053, 0.732, 0.4005], ["Mo", "4e", 0.4531, 0.6568, 0.7296], ["O", "4e", 0.0467, 0.2038, 0.3946], ["O", "4e", 0.0593, 0.6661, 0.3541], ["O", "4e", 0.1233, 0.2352, 0.5392], ["O", "4e", 0.1351, 0.5416, 0.5655], ["O", "4e", 0.288, 0.7074, 0.2405], ["O", "4e", 0.3101, 0.0568, 0.9621], ["O", "4e", 0.3192, 0.1606, 0.6961], ["O", "4e", 0.328, 0.0186, 0.2214], ["O", "4e", 0.3319, 0.5899, 0.8708], ["O", "4e", 0.3384, 0.7481, 0.9931], ["O", "4e", 0.4921, 0.1942, 0.8513], ["O", "4e", 0.4919, 0.12, 0.1122]], "relaxed_in": "r²SCAN+U (U = 2.4 eV on Ni and 2.7 eV on Mo)", "starting_structure": "a calculated one from the Materials Project"}, "ground_state": {"method": "r²SCAN+U", "program": "dft", "energy_above_hull_meV_per_atom": 0, "magnetic_order": "ferrimagnetic", "kind_of_order_is_decided_in_this_method": false}, "notes_on_the_results": {"notes": ["Electrons, whose edge lies at Γ: 2.61 mₑ along a, 98 along b and 390 normal to the ab plane, with a harmonic mean of 7.57. Their density-of-states mass, that of one band with both spins which would hold as many carriers as all their valleys do, is 5.29 mₑ. At the edge's own wavevector, the next band of its spin lies 0.01 eV higher. Among the states within 0.1 eV of the edge, that vertical distance falls to zero. The other spin's edge lies about 0.10 eV higher.", "Holes, whose edge lies at the zone-boundary point k = (0.5, 0, 0): 150 mₑ at 14° from c, 170 along b and 290 at 14° from the normal to the bc plane, with a harmonic mean of 190. Their density-of-states mass, that of one band with both spins which would hold as many carriers as all their valleys do, is 11.2 mₑ. At the edge's own wavevector, the next band of its spin lies 0.01 eV lower. Among the states within 0.1 eV of the edge, that vertical distance falls to zero. The other spin's edge lies about 0.13 eV lower.", "The remaining notes are on the crystal's structure and ground state.", "The magnetic order is undecided, since the lowest states are too close to rank with confidence. Its opposed Ni moments are equal, as in an antiferromagnet, and it counts as ferrimagnetic only because no symmetry relates their sites."], "on_the_method": {"known_error": "We have no test on magnets or on bands as narrow as its electrons' and holes', whose masses depend strongly on the functional and the U, and whose real carriers often hop as small polarons."}}, "run_times": {"this_property": ["r²SCAN+U single point with band energies, 8 runs (76 atoms, 40 k-points, spin-polarised): from 4.2 min (bands at 18 k-points) to 14 min (bands at 108 k-points) on 16 vCPUs, summing to 76 min.", "BoltzTraP2, band interpolation and Boltzmann transport (76 atoms, 45 bands, 104 irreducible k-points): 5 s on 4 vCPUs (Intel Xeon).", "Together these used 20 vCPU-hours."]}}